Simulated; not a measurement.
{"property": "formation energy and charge levels of a defect in a 2D semiconductor or insulator", "host": "monolayer WS₂ (2H)", "formula": "WS2", "defect": "an adatom of Pb", "symbol": "Pb_ad", "series": ["Adatoms on monolayer WS₂, with what is put in changing", "Monolayers with Pb as an adatom, with the host changing"], "method": "Plane-wave PAW DFT in our DFT code, on a free-standing monolayer that repeats only in its plane, with no symmetry and no vibrations. r²SCAN+rVV10 made 92 rough relaxations in a cell of 48 sites at one k-point, from different sites, remade bonds, random moves and net spins, and from the lowest neutral shapes among 120 relaxations in a learned potential. The search had no starts from the learned potential PET-MAD. In 3,051 other cases its starts gave a neutral form over 0.1 eV (4% of a typical gap) below the other first starts' in 1.0%, and such a form of another defect in 2.4%. That test covered only neutral states. r²SCAN+rVV10 relaxed the lowest few at each charge in the main cell of 108 sites at Γ, and HSE06, which has no dispersion here, relaxed the lowest few of those, and each charge's shape at the next. r²SCAN+rVV10 also tried HSE06's lowest. rev-vdW-DF2 relaxed only r²SCAN+rVV10's lowest, or failing that HSE06's. Each of these three functionals has its own lattice, which is held. Forces were brought under 0.025 eV/Å. The charges from −2 to +2 were tried. The screened hybrid is a single point on HSE06's structure. It is r²SCAN with a share of exact exchange that follows the sheet's calculated screening, from 7% at short range to 100% at long range. Spin–orbit coupling is only in the values that name it, which are single points with any moment along the normal. Each listed charge's lowest state in the main cell was tested by our DFT code's search for lower electronic states. A charged cell is corrected to a lone defect by our own form of the dielectric-slab correction (after Komsa and others, Phys. Rev. X 4, 031044), with r²SCAN+rVV10's static polarisabilities and the far atoms' potentials.", "lab_check_and_known_error": "This kind missed its lab check for levels, sites and ionisation energies, and passed it for the type of doping. The levels were measured by tunnelling in Mo and W dichalcogenides on substrates, while these sheets are free, and are themselves uncertain by 0.1 to 0.35 eV. With spin–orbit shifts added, HSE06's one-electron levels missed 21 measured depths by 0.30 eV on average (14% of the gap, against a mark of 10%), mostly by being shallower, and ordered 87% of clearly different pairs rightly. Its charge transition levels missed 12 by 0.29 eV (15%), the screened hybrid's by 0.27 (14%), and both ordered only 55% rightly. HSE06 had the measured type of doping in 24 of 26 cases, and the site, shape or spin in 10 of 14, some of them measured on thicker crystals, and two hosts' ionisation energies missed by 3% on average. Before doubtful measurements were set aside those were 25 of 29, 10 of 15 and, for three hosts, 6%. No formation energy was checked against a measurement. In r²SCAN+rVV10, and mostly in Mo and W dichalcogenides, a cell about twice as large moved formation energies and levels by 0.02 eV on average (under 1% of the mean energy or gap), though a shallow carrier's can move by 0.2. In that functional VASP repeated 49 formation energies to 0.02 eV on average (0.7% of their mean size), and 99 levels to under 0.01 eV (0.3% of the gap). In 59 cases from across this kind, a search with three times the starts found an HSE06 state that was over 0.1 eV lower (4% of a typical gap) at 10 of 195 charges, by up to 0.85 eV, though at none in a Mo or W dichalcogenide.", "definitions": "A defect counts as named while its guests stay near their sites and no other atom leaves its own by most of a bond. Other defects of the same atoms, such as swaps, weren't searched in full. Charge transition levels are thermodynamic, between the lowest shapes and spins found at each charge, and include the weakly screened energy of charging a sheet in vacuum. Of the band gaps, only the screened hybrid's and G₀W₀'s have that energy too, so a level just beyond another method's edge (a negative depth) can be inside a free sheet's gap. The screened hybrid's depths can be a few tenths of an eV too large, as its gap is mostly wider than G₀W₀'s and lacks spin–orbit coupling. A substrate or a dielectric would narrow the gap, and make donors and acceptors shallower. A carrier spreads over the cell if its mean weight on the outer half of the atoms is over 60% of that on all. A charge that is only such a carrier isn't counted, and a method that doesn't hold a charge has no value for its levels. A defect that is positive at mid-gap acts as a donor, and one that is negative as an acceptor, while a neutral one may still be a deep trap. There two charges are given where a level lies within 0.1 eV, and a neutral defect's spread carrier counts as given up. The screening length is 2π times the in-plane polarisability. One-electron levels are Kohn–Sham eigenvalues above that method's valence band, aligned by the far atoms with no charge correction. They're among the ten bands on either side of the last filled one, less those that spread over the cell. Without spin or spin–orbit coupling each holds two electrons. HSE06's solid reservoirs have r²SCAN+rVV10's cells, which are scaled to its own minimum unless they hold layers, chains or molecules. In a limit that is rich in one of the host's elements, the monolayer sets the other's, and no further compound is considered. A method in which the monolayer is unstable against its elements has no such limits. Heights count from the bent sheet, and nearest atoms are in Å from the defect's middle, with z along the normal. Moments are Hirshfeld's. A small v is a vacancy.", "notes": ["Pb_ad(0) ended with other moments in r²SCAN+rVV10 with spin–orbit coupling than it started with.", "At the charge -1, r²SCAN+rVV10 didn't hold a further electron at the defect.", "In r²SCAN+rVV10 the level to the charge -2 lies well inside the conduction band, and isn't listed.", "In the screened hybrid the charge +2 is stable over less than 0.15 eV, which is within the method's error."], "host_values": {"lattice_constants_Å": {"HSE06": [3.159], "r²SCAN+rVV10": [3.17], "rev-vdW-DF2": [3.173]}, "bonds_in_HSE06_Å": {"W–S": [2.4]}, "band_gap_eV": {"HSE06": 2.36, "screened hybrid": 2.93, "r²SCAN+rVV10": 1.97, "rev-vdW-DF2": 1.86, "r²SCAN+rVV10 with spin–orbit coupling": 1.71, "G₀W₀ from r²SCAN, on HSE06's structure": 2.7}, "valence_band_from_the_vacuum_eV": {"HSE06": -6.11, "screened hybrid": -6.43, "r²SCAN+rVV10": -5.95, "rev-vdW-DF2": -5.93, "r²SCAN+rVV10 with spin–orbit coupling": -5.72}, "static_screening_length_in_r²SCAN+rVV10_Å": 37.7, "formation_energy_eV_per_formula_unit": {"HSE06": -2.74, "r²SCAN+rVV10": -2.55, "rev-vdW-DF2": -2.49}}, "formation_energy_when_neutral_eV": {"from fcc Pb": {"HSE06": 2.23, "r²SCAN+rVV10": 2.15, "rev-vdW-DF2": 2.15}}, "energy_released_as_the_free_neutral_atom_joins_the_sheet_eV": {"HSE06": 0.55, "r²SCAN+rVV10": 0.95, "rev-vdW-DF2": 1.0}, "charge_with_the_Fermi_level_at_mid_gap": {"HSE06": "+1 or 0", "screened hybrid": "+1 or 0", "r²SCAN+rVV10": "+1 or 0", "rev-vdW-DF2": "0"}, "charges_stable_within_the_gap": {"HSE06": [1, 0], "screened hybrid": [2, 1, 0]}, "charge_transition_levels": [{"transition": "(+2/+1)", "from_the_vacuum_eV": {"HSE06": -6.34, "screened hybrid": -6.4, "r²SCAN+rVV10": -6.36, "rev-vdW-DF2": -6.38, "r²SCAN+rVV10 with spin–orbit coupling": -6.63}, "above_the_valence_band_eV": {"HSE06": -0.23, "screened hybrid": 0.03, "r²SCAN+rVV10": -0.41, "rev-vdW-DF2": -0.45, "r²SCAN+rVV10 with spin–orbit coupling": -0.91}, "below_the_conduction_band_eV": {"HSE06": 2.59, "screened hybrid": 2.9, "r²SCAN+rVV10": 2.38, "rev-vdW-DF2": 2.32, "r²SCAN+rVV10 with spin–orbit coupling": 2.62}}, {"transition": "(+1/0)", "from_the_vacuum_eV": {"HSE06": -4.95, "screened hybrid": -5.03, "r²SCAN+rVV10": -5.03, "rev-vdW-DF2": -5.12, "r²SCAN+rVV10 with spin–orbit coupling": -5.11}, "above_the_valence_band_eV": {"HSE06": 1.16, "screened hybrid": 1.4, "r²SCAN+rVV10": 0.92, "rev-vdW-DF2": 0.81, "r²SCAN+rVV10 with spin–orbit coupling": 0.61}, "below_the_conduction_band_eV": {"HSE06": 1.2, "screened hybrid": 1.53, "r²SCAN+rVV10": 1.05, "rev-vdW-DF2": 1.06, "r²SCAN+rVV10 with spin–orbit coupling": 1.1}}], "agreement_of_the_methods": "HSE06, r²SCAN+rVV10 and rev-vdW-DF2 agree on the sign of the formation energy from the elements, and span 0.08 eV, or 4% of the largest. HSE06, screened hybrid, r²SCAN+rVV10 and rev-vdW-DF2 agree on its charge at mid-gap, though a level lies close to there. From the vacuum, the 4 functionals' (+2/+1) levels span 0.06 eV, or 3% of HSE06's gap. From the vacuum, the 4 functionals' (+1/0) levels span 0.17 eV, or 7% of HSE06's gap.", "states": [{"charge": 2, "method": "HSE06", "net_spin_μB": 0, "structure": "One Pb lies 1.99 Å beyond the sheet's outer plane of atoms, in line with a site of W along the normal, with 3 S at 2.74 Å and 1 W at 3.53 Å.", "Bader_charges_e": ["Pb +1.25"], "one_electron_levels_in_the_gap_eV": {"HSE06": ["1.54 (×2): empty, 51% on Pb, 29% on S, 20% on W", "1.89: empty, 37% on Pb, 35% on W, 29% on S"], "r²SCAN+rVV10 with spin–orbit coupling": ["0.41 (×2): empty", "1.35 (×2): empty", "1.47 (×2): empty", "1.70 (×2): empty"]}, "charge_correction_eV": 3.74, "nearest_atoms": ["Pb 0.00 0.00 3.60", "S 0.00 1.89 1.61", "S -1.63 -0.94 1.61", "S 1.63 -0.94 1.61", "W 0.00 0.00 0.07"]}, {"charge": 1, "method": "HSE06", "net_spin_μB": 1, "structure": "One Pb lies 2.34 Å beyond the sheet's outer plane of atoms, bridging two atoms, with 2 S at 2.83 Å.", "largest_moments_μB": ["Pb 0.78"], "Bader_charges_e": ["Pb +0.78"], "one_electron_levels_in_the_gap_eV": {"HSE06": ["0.61: up, filled, 72% on Pb, 18% on S, 10% on W", "1.99: up, empty, 36% on Pb, 32% on S, 32% on W", "2.05: up, empty, 55% on Pb, 26% on S, 19% on W", "2.10: down, empty, 36% on Pb, 34% on S, 30% on W", "2.19: down, empty, 37% on Pb, 32% on S, 31% on W", "2.26: down, empty, 43% on Pb, 31% on S, 26% on W"], "r²SCAN+rVV10 with spin–orbit coupling": ["0.16: filled", "0.86: empty", "1.40: empty", "1.62: empty"]}, "charge_correction_eV": 1.01, "nearest_atoms": ["Pb 0.00 0.00 3.91", "S 0.73 1.40 1.57", "S -0.85 -1.34 1.57", "S 2.34 -1.35 1.56", "S -2.43 1.40 1.57"]}, {"charge": 0, "method": "HSE06", "net_spin_μB": 2, "structure": "One Pb lies 2.70 Å beyond the sheet's outer plane of atoms, in line with a site of S along the normal, with 1 S at 2.72 Å.", "largest_moments_μB": ["Pb 1.49", "S 0.08", "W 0.07", "W 0.07", "W 0.07"], "Bader_charges_e": ["Pb +0.23"], "one_electron_levels_in_the_gap_eV": {"HSE06": ["1.51 (×2): up, filled, 72% on Pb, 18% on S, 10% on W"], "r²SCAN+rVV10 with spin–orbit coupling": ["1.14 (×2): filled"]}, "nearest_atoms": ["Pb 0.00 0.00 4.26", "S 0.00 0.01 1.54", "S -1.58 -2.72 1.56", "S 1.58 -2.72 1.56", "S 3.16 0.01 1.56", "S -3.16 0.01 1.56", "S 1.58 2.74 1.56", "S -1.58 2.74 1.56"]}], "lowest_neutral_shapes_of_the_search": [{"method": "r²SCAN+rVV10, roughly, in the small cell", "above_the_lowest_eV": 0.0, "net_spin_μB": 2, "structure": "One Pb lies 2.67 Å beyond the sheet's outer plane of atoms, in line with a site of S along the normal, with 1 S at 2.68 Å."}, {"method": "r²SCAN+rVV10, roughly, in the small cell", "above_the_lowest_eV": 0.4, "net_spin_μB": 0, "structure": "One Pb lies 2.26 Å beyond the sheet's outer plane of atoms, bridging two atoms, with 2 S at 2.72 and 2.75 Å."}], "run_times": ["r²SCAN+rVV10 single point in our DFT code (48 atoms): 13 s on 4 vCPUs (AMD EPYC).", "r²SCAN+rVV10 rough relaxations of the search, up to eight in turn, in our DFT code, 19 runs (49 atoms): 109 to 2,446 s each on 4 vCPUs (AMD EPYC 9755).", "relaxations with a learned potential, and not DFT (49 atoms): 2 s on one shared H100.", "r²SCAN+rVV10 single point in our DFT code, 5 runs (108 to 109 atoms): 21 to 115 s each on 16 vCPUs (AMD EPYC, AMD EPYC 9755, Intel Xeon 6975P-C).", "r²SCAN+rVV10 relaxation in our DFT code, 10 runs (109 atoms): 79 to 318 s each on 16 vCPUs (AMD EPYC 9755).", "HSE06 single point in our DFT code (108 atoms): 15 s on one H200.", "HSE06 relaxation in our DFT code, 7 runs (109 atoms): 11 to 39 s each on one H100.", "HSE06 search for a lower electronic state in our DFT code, 3 runs (109 atoms): 30 to 34 s each on one H100.", "r²SCAN+rVV10 search for a lower electronic state in our DFT code, 3 runs (109 atoms): 245 to 521 s each on 16 vCPUs (AMD EPYC 9755).", "screened hybrid single point in our DFT code (108 atoms): 20 s on one H200.", "screened hybrid single point with a search for a lower electronic state in our DFT code, 3 runs (109 atoms): 30 to 72 s each on one H100.", "rev-vdW-DF2 single point in our DFT code (108 atoms): 19 s on 16 vCPUs (AMD EPYC).", "rev-vdW-DF2 relaxation with a search for a lower electronic state in our DFT code, 3 runs (109 atoms): 77 to 189 s each on 16 vCPUs (AMD EPYC 9755).", "r²SCAN+rVV10 spin–orbit single point in our DFT code (108 atoms): 9 s on one H200.", "r²SCAN+rVV10 spin–orbit single point with a search for a lower electronic state in our DFT code, 3 runs (109 atoms): 16 to 51 s each on one H100."]}